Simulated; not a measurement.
{"formula": "RbBaPS4", "space_group": "Pnma", "property": "lattice thermal conductivity", "of": {"temperature_K": 600}, "method": {"name": "the phonons' Boltzmann equation with three-phonon, four-phonon and isotope scattering, and wave-like tunnelling between branches, on forces from r²SCAN+rVV10", "program": "The DFT code, phono3py 4.13 and FourPhonon 1.3, with our own scripts for the force constants", "known_error": "In our tests near 300 K, some in PBEsol, crystals that were too anharmonic for this method or had imaginary modes came out at 0.3 to 4 times the measured value."}, "notes": ["The crystal is taken as perfectly ordered, and any mixing of its elements on one kind of site, as in a solid solution, would usually lower the conductivity, and greatly if their masses differ widely.", "An element's sites are numbered in the order in which the structure lists them.", "Wavevectors q are in the reciprocal axes of the conventional cell.", "The remaining notes are on the crystal's structure and ground state.", "The gap in r²SCAN+rVV10 is typically 20 to 30% too narrow, by our tests."], "caution": "Some of these results are doubtful; see the notes after them.", "structure": {"cell": {"a": 11.433, "b": 6.711, "c": 10.051}, "sites": [["Rb", "4c", 0.0853, 0.25, 0.1558], ["Ba", "4c", 0.1496, 0.25, 0.6041], ["P", "4c", 0.3153, 0.25, 0.892], ["S", "4c", 0.4095, 0.25, 0.0658], ["S", "4c", 0.4202, 0.25, 0.7266], ["S", "8d", 0.213, 0.0018, 0.8831]], "relaxed_in": "r²SCAN+rVV10", "starting_structure": "a calculated one from the Materials Project"}, "values": {"conductivity_W_per_m_K": null}, "ground_state": {"method": "r²SCAN+rVV10", "program": "dft", "energy_above_hull_meV_per_atom": 0, "magnetic_order": "none"}, "notes_on_the_results": {"notes": ["The conductivity isn't settled, since at 600 K the calculated widths of its phonons are on average 17.7% of their frequencies, counting none as over 100%, and we trust this perturbation theory only up to 8%. Without four-phonon scattering, whose calculated rates are unsure once they are so high, the mean width would be 8.8%. The fitted force constants give no imaginary phonon.", "The solution itself came to 0.31 W/(m K), as a mean over directions. That and the figures below may be far off, and count as no values. In our tests, crystals that were too anharmonic mostly came out at 0.4 to 0.9 times their measured conductivities, but CuI at 4 times. The force constants were fitted to the forces in 50 randomly displaced supercells, with Born charges found by perturbation theory with r²SCAN.", "By direction, the solution came to 0.28 W/(m K) along a, 0.36 along b and 0.30 along c.", "The heat capacity is 1.45 MJ/(m³ K). In displacements as large as classical thermal motion's, the cubic forces are 27% of the harmonic ones. The strongest bonds set that figure, which says little of a loosely held atom. Over all the modes, most of which carry little heat, the phonons' widths are on average 17.7% of their frequencies, and would be 8.8% without four-phonon scattering. Four-phonon collisions make 35% of the scattering of those that carry the heat.", "Half of the heat is carried by phonons below 26 cm⁻¹, and nine tenths below 157, in a spectrum that reaches 588 and whose widest gap runs from 294 to 422. Half is carried by free paths of over 2.6 nm, in modes that hold 0.60% of the heat capacity. Half is carried by phonons that are faster than 1.7 km/s, and half by those that live longer than 1.4 ps. These medians follow whichever modes still carry the heat, so more scattering can raise them.", "By frequency, in steps of 50 cm⁻¹ from zero, the shares of the heat are 68, 17, 4, 1, 1 and 5%, with 3% above 300. By branch, counted from the lowest at each wavevector, the first 6 carry 23, 18, 19, 1, 1 and 1%, and the other 78 together 37%.", "These are the 8 modes with the largest shares of the heat on this mesh of 225 wavevectors, each with its number of equivalent wavevectors, its frequency, speed and lifetime, and their joint share: branch 3 at q = (0, 0, 1/5), ×2, 22 cm⁻¹, 3.2 km/s, 6.6 ps, 5.8%; branch 3 at q = (0, 1/9, 0), ×2, 23 cm⁻¹, 4.0 km/s, 3.6 ps, 3.8%; branch 2 at q = (1/5, 0, 0), ×2, 12 cm⁻¹, 2.0 km/s, 13 ps, 3.7%; branch 3 at q = (1/5, 1/9, 0), ×4, 26 cm⁻¹, 3.4 km/s, 1.9 ps, 2.6%; branch 1 at q = (0, 0, 1/5), ×2, 14 cm⁻¹, 2.1 km/s, 6.6 ps, 2.4%; branch 2 at q = (0, 1/9, 1/5), ×4, 19 cm⁻¹, 2.1 km/s, 4.2 ps, 2.4%; branch 3 at q = (1/5, 0, 0), ×2, 18 cm⁻¹, 3.0 km/s, 3.5 ps, 2.3%; branch 1 at q = (1/5, 1/9, 1/5), ×8, 15 cm⁻¹, 1.6 km/s, 3.6 ps, 2.1%. The modes nearest Γ also stand for the longer waves that the mesh misses, so their shares, and those of the lowest frequencies, depend on the mesh. The four-phonon rates are sampled at random, so the lifetime and share of a mode that is scattered mostly that way can be far off.", "It would be 34% higher without four-phonon scattering, the same with one isotope of each element, and the same by relaxation times, which treat every collision as resisting the flow. Tunnelling between modes gives 62% of it, or 0.20 W/(m K), which is left out of the shares of the heat above. Our own correction for the longest sound waves, which phono3py's mesh samples poorly, gives 6% of the conductivity. In grains of 100 nm, whose walls scatter every phonon, it is 0.31 W/(m K), or 100% as much. That includes 0.20 W/(m K) of tunnelling, which was calculated again with the walls' scattering added to the modes' widths. Of the heat in those grains, tunnelling aside, half is carried below 28 cm⁻¹ and nine tenths below 212, and the lowest three branches carry 58%. With tunnelling, the conductivity within such a grain is 0.27 W/(m K) along a, 0.36 along b and 0.29 along c. Tunnelling isn't calculated again for the mean values without four-phonon scattering and with one isotope of each element, but is held at 0.20 W/(m K).", "By the fitted force constants, the lowest optical mode at Γ is 33 cm⁻¹, with 52% of its kinetic energy on Rb and 45% on S (25% on S3 and 21% on S2); and the lowest mode of the waves that double the cell, at q = (1/2, 0, 0), is 21 cm⁻¹, moving the atoms mostly along b, with 34% of its kinetic energy on Ba, 33% on S (16% on S3 and 11% on S2) and 27% on Rb. Under 40 cm⁻¹ the fit can be off by tens of cm⁻¹, and can hide a weak instability. A mode can be low because its atoms are heavy, so these shares needn't show which atom is held most loosely.", "At 600 K its phonons are strongly damped. Heat then also shifts their frequencies, which is left out, and can change the value by a third or more.", "A separate calculation of its harmonic spectrum, by frozen waves, found no imaginary mode at its own wavevectors."]}, "run_times": {"this_property": ["Drawing of randomly displaced supercells: 2 s on 4 vCPUs (AMD EPYC).", "r²SCAN+rVV10 single point, 54 runs: from 13 s (84 atoms, 4 k-points) to 71 s (140 atoms, 2×2×2 k-mesh) on 16 vCPUs (AMD EPYC), summing to 22 min.", "r²SCAN DFPT permittivity and Born charges with their ground state (28 atoms, 24 k-points, further k-points of its own for the field's response): 83 s on 16 vCPUs (AMD EPYC).", "phono3py and FourPhonon, phonon Boltzmann transport with three-phonon scattering and randomly sampled four-phonon processes, after a fit of force constants to given forces (28 atoms, 225 three-phonon q-points): 4.6 min on 16 vCPUs (AMD EPYC).", "Together these used 7.4 vCPU-hours."]}}